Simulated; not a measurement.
{"formula": "Mg4P6N12S", "space_group": "I-43m", "property": "point defect", "of": {"defect": "O on N's site"}, "method": {"name": "HSE06 supercell at one k-point, with the atoms held where r²SCAN left them after a search in PBEsol, and corrected for its size", "program": "VASP 6.6.1, with our DFT code for the band gap and the permittivities, and pydefect 0.10.1 for the correction", "known_error": "Twenty donors' levels were 0.13 eV from measured ones on average, but the eight deeper than 0.1 eV were 0.3 off and the worst 1.2."}, "notes": ["Charges from +1 to −1 were calculated, in a supercell of 92 atoms whose images lie 11.7 Å apart. There, at one mean-value k-point, away from Γ, VASP relaxed eleven defect structures with PBEsol, and then, with r²SCAN, the best at each charge that the defect held. A relaxation stops, often at its first step in the second functional, once it is predicted to gain under 4 meV more in the first or 8 meV in the second, and that gain is counted. One that runs out of steps may have up to 50 meV left. The size correction (after Kumagai and Oba) uses a static permittivity of 7.4.", "Only the nearest neighbours are listed, so longer bonds may be left out.", "The remaining notes are on the crystal's structure and ground state.", "The gap in r²SCAN is typically 20 to 30% too narrow, by our tests."], "caution": "Some of these results are doubtful; see the notes after them.", "structure": {"cell": {"a": 8.285}, "sites": [["Mg", "8c", 0.1713, 0.1713, 0.1713], ["P", "12d", 0.25, 0.5, 0], ["N", "24g", 0.1428, 0.1428, 0.4173], ["S", "2a", 0, 0, 0]], "relaxed_in": "r²SCAN", "starting_structure": "a measured one from the Crystallography Open Database"}, "values": {"host_band_gap_eV": 6.35, "stable_charges": [1, -1], "transition_levels": [{"charges": "+1/-1", "above_valence_band_eV": 4.07, "below_conduction_band_eV": 2.28}]}, "ground_state": {"method": "r²SCAN", "program": "our DFT code", "energy_above_hull_meV_per_atom": 0, "magnetic_order": "none"}, "notes_on_the_results": {"notes": ["VASP then ran HSE06 on three of the defect's structures and on the perfect cell, with the atoms held. Those are the states that were stable in r²SCAN or might become so, and the hybrid hasn't tested any other charge. The valence-band top is the perfect cell's highest level, moved by r²SCAN's step from its k-point to the true top, and the gap of 6.4 eV is HSE06's by our DFT code.", "As the Fermi level rises through the gap, the defect's charge goes from +1 to −1. (+1/−1) lies 4.07 eV above the valence-band top and 2.28 eV below the conduction-band bottom. It takes more than one electron at once (negative U), and there the charge 0 lies 0.57 eV higher.", "Counting from the valence-band top, the study from r²SCAN's energies, in the same gap, has (+1/−1) at 4.07 eV.", "At a charge of +1, it has 2 P at 1.68 Å and 1 Mg at 2.16 Å, where N had 2 P at 1.63 Å and 1 Mg at 2.07 Å. At a charge of −1, it has 1 P at 1.51 Å and 1 Mg at 1.92 Å, where N had 2 P at 1.63 Å and 1 Mg at 2.07 Å (of which 1 P is now 2.93 Å away), and lies 0.3 Å off the site, and one P atom has moved 1.1 Å away from the defect's site.", "HSE06 often makes so wide a gap too narrow, by a few tenths of an eV or, in the widest, by over 2 eV, so levels may lie further from one edge or both than is given, and one just inside the true gap may be missed."]}, "run_times": {"this_property": ["Our DFT code, r²SCAN single point (23 atoms, 32 k-points): 11 s on 4 vCPUs (AMD EPYC).", "Our DFT code, HSE06 single point with band energies (23 atoms, 3×3×3 k-mesh, bands at 2 k-points): 33 s on 16 vCPUs (AMD EPYC).", "Our DFT code, r²SCAN single point with band energies (23 atoms, 4×4×4 k-mesh, bands at 4 k-points): 13 s on 4 vCPUs (AMD EPYC).", "Our DFT code, r²SCAN DFPT Γ-point phonons, permittivity and Born charges with their ground state (23 atoms, 32 k-points, further k-points of its own for the field's response): 92 s on 16 vCPUs (Intel Xeon).", "pydefect, finite-size charge corrections, 12 runs: 2 to 3 s each on 4 vCPUs, summing to 25 s.", "Its runs, timed or not, include those on the perfect crystal, and the semilocal search for the defect's structures."]}}